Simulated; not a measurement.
{"formula": "Fe3Al2Si3O12", "space_group": "Ia-3d", "property": "relaxed structure and ground state", "method": {"name": "r²SCAN+D3", "program": "dft", "in_general": "The crystal is relaxed with density functional theory in a plane-wave PAW code, using r²SCAN+D3, with spin. That is r²SCAN, a meta-GGA functional, with the D3(BJ) correction for dispersion forces. DFT starts from a learned potential's guess (PET-MAD or PET-OMat) where that lies near the starting structure, and from the starting structure too where the guess goes far. A few collinear magnetic orders are tried wherever a moment survives, and the relaxation keeps the starting symmetry unless such an order lowers it. All this is at 0 K, for perfectly ordered crystals, without zero-point energy, spin–orbit coupling or a Hubbard U. D3 adds an attraction between pairs of atoms, whose strength goes by their elements and their numbers of neighbours. It is used with Becke–Johnson damping and without its three-body term. D4 has one, but its pair terms differ too, since they depend on charges and have other fitted numbers. In the binding between layers, chains or molecules, that difference outweighed the triples in about half of 38 crystals that we compared. For some elements the pairs' strength can change abruptly with the number of neighbours, which put steps of up to 75 meV per atom in the energies of their measured crystals as we scaled the cells. Such steps turned up with Cr, Mn, Fe, Co, Ni, Ge, Mo, Tc, Ru, Pd, In, Sn, W, Re, Tl and Pb, though seldom with some of them."}, "notes": ["The dispersion term of r²SCAN+D3 can change abruptly with an atom's number of neighbours. As we scaled measured crystals' cells, this put steps of up to 43 meV per atom in the energies of some with Fe. We didn't check this crystal or its elements' references for such a step. One could make its cell and energy wrong."], "caution": "Some of these results are doubtful; see the notes after them.", "structure": {"cell": {"a": 11.475}, "sites": [["Fe", "24c", 0.125, 0, 0.25], ["Al", "16a", 0, 0, 0], ["Si", "24d", 0.375, 0, 0.25], ["O", "96h", 0.0341, 0.0497, 0.6526]], "relaxed_in": "r²SCAN+D3", "starting_structure": "a measured one from the Crystallography Open Database", "before_relaxation": {"space_group": "Ia-3d", "cell": {"a": 11.525}, "sites": [["Fe", "24c", 0.125, 0, 0.25], ["Al", "16a", 0, 0, 0], ["Si", "24d", 0.375, 0, 0.25], ["O", "96h", 0.034, 0.049, 0.6528]]}}, "values": {"volume_Å3_per_atom": 9.44, "density_g_per_cm3": 4.38, "formation_energy_eV_per_atom": -2.606, "band_gap_eV": 0.84, "least_direct_gap_eV": 0.84, "magnetic_order": "ferrimagnetic", "net_spin_moment_μB_per_formula_unit": 4.0, "largest_atomic_spin_moment_μB": 3.53}, "measured": ["Measured at 293 K: a = 11.525 Å (Physics and Chemistry of Minerals 19, 121, 1992; COD 9006109). That crystal was made under high pressure. The relaxed volume is 1.3% smaller. In the measured cell, the relaxed fractional coordinates put every atom within 0.01 Å of its measured place."], "notes_on_the_results": {"notes": ["Relaxed Fe₃Al₂Si₃O₁₂: space group Ia-3d, 80 atoms in the primitive cell, 9.44 Å³ per atom, 4.38 g/cm³", "Neighbours: Fe has 8 O (4 at 2.22 and 4 at 2.35 Å). Al has 6 O at 1.88 Å [AlO₆ octahedron]. Si has 4 O at 1.63 Å [SiO₄ tetrahedron, angles 101 to 114°]. O has 1 Si at 1.63 Å, 1 Al at 1.88 Å (Si–O–Al 132°) and 2 Fe at 2.22 and 2.35 Å. The shortest Fe–Si distance is 2.87 Å, Fe–Al 3.21 Å, Al–Si 3.21 Å, Fe–Fe 3.51 Å and Si–Si 3.51 Å.", "Formation energy: −2.606 eV per atom, from ferromagnetic bcc Fe (space group Im-3m), fcc Al (space group Fm-3m), Si (space group Fd-3m) and O₂ molecules.", "D3's coefficients for Fe aren't steady in this crystal. As its lengths go from 85% to 102%, their change moves D3's energy by 26 meV per atom, by the program s-dftd3. In our tests of HSE06+D3, crystals in which it moved by over 8 meV per atom typically came out 2% larger in volume than in r²SCAN+rVV10, and others 3% smaller. So this cell and its energy may be false.", "Magnetism: undecided, since the lowest states are too close to rank with confidence. One has opposed spins and no net moment, and the results here are for another, which is ferrimagnetic, with a net moment of 4.00 μB per formula unit (μ₀M = 0.247 T). Spins are opposed in half of the Fe–Fe pairs at 3.51 Å. The moments within atomic spheres, whose radii are about 0.4 of each atom's shortest bond and so grow with it, are Fe 3.53, 3.49 and −3.50; O 0.06, 0.00 and −0.05 μB.", "This is the lowest state found from 22 collinear starts. On the structure to which parallel spins first relaxed, rougher runs with fewer k-points give the states these energies in meV per Fe, by the share of Fe–Fe pairs that are opposed: 2/3 at 3.51 Å, 1/3 at 5.37 Å and 2/3 at 5.74 Å, −9.1; 7/12 at 3.51 Å, half at 5.37 Å and 1/3 at 5.74 Å, −8.8; 2/3 at 3.51 Å, 5/12 at 5.37 Å and 2/3 at 5.74 Å, −8.8; half at 3.51 Å, half at 5.37 Å and 1/3 at 5.74 Å, −8.5; this order (half at 3.51 Å, half at 5.37 Å and none at 5.74 Å), −8.4; parallel, 0. With each relaxed and with the full k-points, this state lies 3.9 meV per Fe below parallel spins. The order that is lowest in the list has no final run to set against this one, so the pattern of the opposed spins is in doubt. The list leaves out further states, from −8.5 up.", "Parallel spins gain 11.8 meV per Fe by a distortion that changes the crystal's symmetry, to which an opposed order led, and the comparison allows for that.", "This order shifts atoms by up to 0.05 Å, which is averaged out in the structure above.", "Band gap (r²SCAN+D3): 0.84 eV, direct, at N. Both edges belong to the minority spin. The valence bands are as high at H, to within 0.01 eV."], "on_the_method": {"caveats": ["The order that is lowest in the list has no final run to set against this one, so the pattern of the opposed spins is in doubt.", "D3's coefficients for Fe aren't steady in this crystal. As its lengths go from 85% to 102%, their change moves D3's energy by 26 meV per atom, by the program s-dftd3. In our tests of HSE06+D3, crystals in which it moved by over 8 meV per atom typically came out 2% larger in volume than in r²SCAN+rVV10, and others 3% smaller. So this cell and its energy may be false.", "D3's coefficients change steeply with this crystal's size, which may have given it a false cell, energy, modulus or magnetic order.", "Its ground state is ferrimagnetic by opposed spins, unequal in size or number, on sites that are all alike in the starting structure."]}}, "run_times": {"this_calculation": ["The learned potential PET-OMat, first guess at the structure, which DFT may not use (80 atoms): 12 s on 4 vCPUs (Intel Xeon).", "r²SCAN+D3 single point, 32 runs: from 8 s (80 atoms, 3×3×3 k-mesh, light settings) to 7.8 min (80 atoms, 4×4×4 k-mesh, spin-polarised) on 16 vCPUs, summing to 48 min.", "r²SCAN+D3 relaxation, 5 runs (80 atoms, spin-polarised): from 32 s (3×3×3 k-mesh, 6 steps) to 8.4 min (3×3×3 k-mesh, 5 steps) on 16 vCPUs, summing to 19 min.", "r²SCAN+D3 single point with band energies, 3 runs (80 atoms, 4×4×4 k-mesh, spin-polarised): from 92 s (bands at 6 k-points) to 4.5 min (bands at 51 k-points) on 16 vCPUs, summing to 9.6 min.", "s-dftd3, D3 dispersion energies at several volumes (80 atoms): 2 s on 4 vCPUs (AMD EPYC).", "Together these used 20 vCPU-hours."]}}